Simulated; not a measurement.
{"formula": "KGd2CuSe4", "space_group": "Cmcm", "property": "electric field gradients and quadrupole couplings", "method": {"name": "r²SCAN+rVV10", "program": "dft", "known_error": "In our tests on 74 crystals, none a known magnet or with a U, 83 quadrupole couplings lay typically 10% from the measured ones, but small ones can be far off, and in four salts with nearly degenerate d orbitals Fe's Mössbauer splittings were mostly 1.6 to 3 times too large."}, "notes": ["The gradients are for atoms at rest. Vzz is the tensor's principal value of largest size. A coupling is the size of eQVzz/h, for the isotope's tabulated quadrupole moment Q (Stone, IAEA, INDC(NDS)-0833, 2021). A site's number counts its element's sites in the structure's order.", "Spin–orbit coupling is left out, which can move the gradients at and beside Gd. In our tests it moved some heavy elements' by next to nothing, and Bi's in Bi₂Se₃ by over half.", "The gradient at Gd is less sure than the known error says: in our tests on three metals, Gd's was 0.4 to 1.6 times the measured one.", "The gradients are those of the magnetic state, whose order, uneven filling of the orbitals or slight distortion can give a site a gradient or an asymmetry that the structure's symmetry forbids. Where it makes a site's atoms differ, the largest is given. An NQR line leaves out the hyperfine field of that order, which would split it.", "The remaining notes are on the crystal's structure and ground state.", "r²SCAN+rVV10 can choose the wrong magnetic order, or give one to a crystal that really has none."], "caution": "Some of these results are doubtful; see the notes after them.", "structure": {"cell": {"a": 4.115, "b": 13.994, "c": 14.285}, "sites": [["K", "4c", 0, 0.1108, 0.25], ["Gd", "8f", 0, 0.3652, 0.0639], ["Cu", "4c", 0, 0.8402, 0.25], ["Se", "4a", 0, 0, 0], ["Se", "4c", 0, 0.4357, 0.25], ["Se", "8f", 0, 0.2664, 0.6143]], "relaxed_in": "r²SCAN+rVV10", "starting_structure": "a calculated one from the Materials Project"}, "values": {"sites": {"K": {"Vzz_1e21_V_per_m2": 0.66, "asymmetry": 0.04, "isotope": "39K", "quadrupole_coupling_size_MHz": 0.957, "highest_NQR_line_MHz": 0.479}, "Gd": {"Vzz_1e21_V_per_m2": 1.4, "asymmetry": 0.19, "isotope": "155Gd", "quadrupole_coupling_size_MHz": 42.9, "highest_NQR_line_MHz": 21.6}, "Cu": {"Vzz_1e21_V_per_m2": 2.39, "asymmetry": 0.9, "Vzz_axis": "along c", "isotope": "63Cu", "quadrupole_coupling_size_MHz": 12.7, "highest_NQR_line_MHz": 7.16}, "Se1": {"Vzz_1e21_V_per_m2": -4.28, "asymmetry": 0.59}, "Se2": {"Vzz_1e21_V_per_m2": 10.4, "asymmetry": 0.5}, "Se3": {"Vzz_1e21_V_per_m2": 8.16, "asymmetry": 0.21}}}, "ground_state": {"method": "r²SCAN+rVV10", "program": "dft", "energy_above_hull_meV_per_atom": 0, "magnetic_order": "antiferromagnetic"}, "notes_on_the_results": {"notes": ["By Löwdin's projections, Cu's d orbitals hold 9.80 electrons, and dxy + dx²−y² − (dxz + dyz)/2 − dz² is +0.03, with z along the axis of Vzz. These counts move charge from anions to cations, so they compare only between sites with like neighbours, and to about 0.03 electron. A positive imbalance makes Vzz more positive, but uneven p orbitals, which aren't counted, often outweigh it.", "Where the asymmetry is near 1, Vzz's sign and axis say little.", "The remaining notes are on the crystal's structure and ground state.", "At its size, the gap in r²SCAN+rVV10 is typically 20 to 40% too narrow, by our tests, and can be under half the real one."]}, "run_times": {"this_property": ["r²SCAN+rVV10 single point with electric field gradients (16 atoms, 96 k-points, spin-polarised): 1.9 min on 16 vCPUs (AMD EPYC).", "r²SCAN+rVV10 single point (16 atoms, 96 k-points, spin-polarised): 2.2 min on 16 vCPUs (AMD EPYC).", "Together these used 66 vCPU-minutes."]}}